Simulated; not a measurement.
{"formula": "Ag4I2BrCl", "space_group": "I-42m", "property": "electric field gradients and quadrupole couplings", "method": {"name": "r²SCAN+rVV10", "program": "dft", "known_error": "In our tests on 74 crystals, 83 quadrupole couplings of various elements lay typically 10% from the measured ones, and within 25% four times in five, though small ones can be far off."}, "notes": ["The gradients are for atoms at rest. Vzz is the tensor's principal value of largest size. A coupling is the size of eQVzz/h, for the isotope's tabulated quadrupole moment Q (Stone, IAEA, INDC(NDS)-0833, 2021).", "Spin–orbit coupling is left out, which can move the gradients at and beside I. In our tests it moved some heavy elements' by next to nothing, and Bi's in Bi₂Se₃ by over half.", "The remaining notes are on the crystal's structure and ground state.", "r²SCAN+rVV10 puts Cu's and Ag's filled d levels too high, so such a compound's gap is typically 1 to 2 eV too narrow, and can close.", "With spin–orbit coupling a gap in r²SCAN+rVV10 is usually too narrow, so it needn't be nearer the real one than the gap without."], "caution": "The crystal's structure or ground state is in some doubt; see the notes after the results.", "structure": {"cell": {"a": 7.102, "c": 8.903}, "sites": [["Ag", "8i", 0.2439, 0.2439, 0.3957], ["I", "4d", 0, 0.5, 0.25], ["Br", "2a", 0, 0, 0], ["Cl", "2b", 0, 0, 0.5]], "relaxed_in": "r²SCAN+rVV10", "starting_structure": "a calculated one from the Alexandria database"}, "values": {"sites": {"Ag": {"Vzz_1e21_V_per_m2": 7.33, "asymmetry": 0.14}, "I": {"Vzz_1e21_V_per_m2": -11.8, "asymmetry": 0.0, "isotope": "127I", "quadrupole_coupling_size_MHz": 196, "highest_NQR_line_MHz": 58.7}, "Br": {"Vzz_1e21_V_per_m2": -16.8, "asymmetry": 0.0, "isotope": "79Br", "quadrupole_coupling_size_MHz": 125, "highest_NQR_line_MHz": 62.6}, "Cl": {"Vzz_1e21_V_per_m2": -7.6, "asymmetry": 0.0, "Vzz_axis": "along c", "isotope": "35Cl", "quadrupole_coupling_size_MHz": 15.0, "highest_NQR_line_MHz": 7.51}}}, "ground_state": {"method": "r²SCAN+rVV10", "program": "dft", "energy_above_hull_meV_per_atom": 51, "magnetic_order": "none"}, "notes_on_the_results": {"notes": ["By Löwdin's projections, Cl's p orbital along the axis of Vzz holds 1.94 electrons, and the two across it 1.84 each on average. These counts move charge from anions to cations, so they compare only between sites with like neighbours, and to about 0.03 electron. In our tests an imbalance of under 0.2 electron followed the gradient poorly.", "The remaining notes are on the crystal's structure and ground state.", "The crystal's relaxation moved far from the starting structure."]}, "run_times": {"this_property": ["r²SCAN+rVV10 single point with electric field gradients (8 atoms, 192 k-points): 26 s on 4 vCPUs (Intel Xeon).", "r²SCAN+rVV10 single point (8 atoms, 192 k-points): 33 s on 4 vCPUs (AMD EPYC).", "Together these used 3.9 vCPU-minutes."]}}